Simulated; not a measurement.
{"formula": "Ba2Co(OH)6", "space_group": "P2_1/c", "property": "refractive index and optical absorption", "method": {"name": "r²SCAN+U by independent particles, moved to HSE06's gap, without excitons, local fields, phonons or spin–orbit coupling", "program": "dft", "known_error": "We have no test on magnets, and in our tests on 54 other crystals with direct gaps over 1.2 eV, it missed the refractive index measured below the gap by 3% on average."}, "notes": ["In a magnet one shift for all transitions is crude, and those within an ion's own shell, which colour many such crystals, are missing.", "The onsets share the error of HSE06's gap. In our tests on 44 magnetic insulators of 3d metals, HSE06 missed the measured gap, mostly an edge of absorption, by 0.7 eV on average, and was usually too wide.", "The remaining notes are on the crystal's structure and ground state.", "In our tests on oxides, the gap in r²SCAN with a U missed measured ones by 0.5 eV on average, and was about as often too wide as too narrow.", "r²SCAN+U can choose the wrong magnetic order, or give one to a crystal that really has none."], "caution": "Some of these results are doubtful; see the notes after them.", "structure": {"cell": {"a": 5.984, "b": 6.295, "c": 10.349, "beta": 124.94}, "sites": [["Ba", "4e", 0.2694, 0.0602, 0.7474], ["Co", "2a", 0, 0, 0], ["O", "4e", 0.1645, 0.0137, 0.2433], ["O", "4e", 0.2184, 0.7263, 0.0352], ["O", "4e", 0.3499, 0.2111, 0.0425], ["H", "4e", 0.2739, 0.1733, 0.4675], ["H", "4e", 0.3217, 0.5753, 0.8114], ["H", "4e", 0.3106, 0.7219, 0.9832]], "relaxed_in": "r²SCAN+U (U = 2.3 eV on Co)", "starting_structure": "a measured one from the Crystallography Open Database"}, "values": {"refractive_index_at_long_wavelengths": 1.73, "electronic_permittivity": 3.0, "refractive_index_at_589_nm": 1.75, "birefringence_at_long_wavelengths": 0.008, "birefringence_at_589_nm": 0.008, "abbe_number": 51, "onset_of_direct_absorption_at_1_per_μm_eV": 5.68, "onset_above_band_gap_eV": 0.91, "onset_of_direct_absorption_at_10_per_μm_eV": 6.4, "direct_absorption_at_589_nm_per_μm": 0, "efficiency_of_an_ideal_solar_cell_0.5_μm_thick_by_direct_absorption_percent": 0.0}, "ground_state": {"method": "r²SCAN+U", "program": "dft", "energy_above_hull_meV_per_atom": 0, "magnetic_order": "antiferromagnetic"}, "notes_on_the_results": {"notes": ["Every transition is moved up by 0.99 eV, which makes the least direct gap 4.76 eV, as in HSE06. That is also its band gap.", "The transition across r²SCAN+U's least direct gap, at Γ, is forbidden or nearly so: its Kane energy 2|p|²/m is under 0.01 eV. The first transition at that point whose mean Kane energy is 1 eV or more lies 1.39 eV higher.", "Direct absorption that is under 1 per μm, but can still matter in a thick piece, begins at the least direct gap of 4.76 eV.", "Some polarisation reaches 1 per μm at 5.35 eV, but from 5.40 to 5.57 eV none does, and only at 5.79 eV do they all. The first polarisation lies at 59° from c and the last at 8° from a, 58° apart. In between, the strongest absorption falls back to 0.45 per μm, at 5.45 eV.", "Up to 12 eV, the mean ε₂, smoothed, has a peak of 3.2 at 9.5 eV.", "A weaker band lies below the main absorption, and the onset at 1 per μm may be either's."]}, "run_times": {"this_property": ["HSE06 single point with band energies (30 atoms, 24 k-points, bands at 4 k-points, spin-polarised): 77 s on 16 vCPUs (AMD EPYC).", "r²SCAN+U single point with independent-particle optics, 2 runs (30 atoms, 120 k-points, spin-polarised): 2.0 min (1 k-point for the optics, 77 empty bands) and 32 min (106 empty bands) on 16 vCPUs (AMD EPYC).", "Together these used 9.5 vCPU-hours."]}}